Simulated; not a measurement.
{"formula": "Li3Sc3RhO8", "space_group": "R-3m", "property": "magnetic ground state among collinear orders", "method": {"name": "r²SCAN", "program": "dft", "known_error": "On insulators without a U in our tests, it told rightly whether a magnet has a net moment or is an antiferromagnet in 124 of 135, missed measured ordered moments by 0.4 μB on average, and gave an order to 9 of 22 that really have none. Its competing phases and elements may have used any of our builds. Put on one zero, their energies agreed within 0.13 meV per atom in nine of ten, but about one magnetic run in fifty ended in another state."}, "notes": ["The moments are spins alone, and a site's is that within a sphere whose radius is about 0.4 of its atom's shortest bond. That holds only a third to three quarters of a 4d or 5d ion's spin.", "A label such as O2 counts that element's sites, in the structure's order."], "caution": "Some of these results are doubtful; see the notes after them.", "values": {"magnetic_order": "antiferromagnetic", "kind_of_order_is_decided_in_this_method": false, "net_moment_μB_per_formula_unit": 0.0, "site_moments_μB": {"Rh": [0.56, -0.56], "O2": [0.04, -0.04]}, "list_of_orders": [{"order": "the ground state's order (spins opposed in 1/3 of the Rh–Rh pairs at 6.01 Å)", "energy_meV_per_magnetic_atom": -0.5}, {"order": "parallel spins", "energy_meV_per_magnetic_atom": 0}, {"order": "spins opposed in 2/3 of the Rh–Rh pairs at 6.01 Å", "energy_meV_per_magnetic_atom": 0.0}, {"order": "spins opposed in all of the Rh–Rh pairs at 6.01 Å", "energy_meV_per_magnetic_atom": 1.4}]}, "structure": {"cell": {"a": 6.155, "c": 14.548}, "sites": [["Li", "9d", 0.5, 0, 0.5], ["Sc", "9e", 0.5, 0, 0], ["Rh", "3a", 0, 0, 0], ["O", "6c", 0, 0, 0.2582], ["O", "18h", 0.1588, 0.8412, 0.0755]], "relaxed_in": "r²SCAN", "starting_structure": "a calculated one from the Alexandria database"}, "ground_state": {"method": "r²SCAN", "program": "dft", "energy_above_hull_meV_per_atom": 74}, "notes_on_the_results": {"notes": ["By their coarse meshes of k-points, the list's energies can be several meV off.", "The magnetic order is undecided, since the lowest states are too close to rank with confidence. One of them has a net moment of 1.0 μB per formula unit, and the values are for another. Spins are opposed in 1/3 of the Rh–Rh pairs at 6.01 Å and in 2/3 at 6.16 Å. The spins form alternating (101) layers, 5.0 Å apart. With its spins parallel, the net moment is 1.00 μB per formula unit, which counts the spin outside the spheres too.", "This is the lowest state found from five collinear starts. The list's distances and energies, per Rh, are from rougher runs with fewer k-points, on the structure relaxed from parallel spins. With the full k-points, and relaxed only where that promised a gain, this state lies 0.6 meV per Rh below parallel spins. Relaxing this order promised next to no gain, so its structure is the one to which the parallel start relaxed. The gap depends on the order: in r²SCAN and on the same k-points, another state, with a net moment of 1.0 μB per formula unit, has no gap. The list leaves out the state without moments, which lies at +141.", "Without a U, the gap in r²SCAN of a compound with moments on an open d shell can be several times too narrow.", "The ground state leaves out spin–orbit coupling, which is strong on Rh, and can change or remove the moments, and with them the order and any gap."]}}